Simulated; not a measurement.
{"formula": "ThRh3", "space_group": "Pm-3m", "property": "relaxed structure and ground state", "method": {"name": "PBE", "program": "dft", "in_general": "The crystal is relaxed with density functional theory in a plane-wave PAW code, using PBE, a GGA functional, with spin. DFT starts from a learned potential's guess (PET-MAD or PET-OMat) where that lies near the starting structure, and from the starting structure too where the guess goes far. A few collinear magnetic orders are tried wherever a moment survives, and the relaxation keeps the starting symmetry unless such an order lowers it. All this is at 0 K, for perfectly ordered crystals, without zero-point energy, spin–orbit coupling, a Hubbard U or long-range dispersion forces."}, "notes": ["Thorium has no stable isotope, so this crystal is radioactive."], "structure": {"cell": {"a": 4.127}, "sites": [["Th", "1a", 0, 0, 0], ["Rh", "3c", 0, 0.5, 0.5]], "relaxed_in": "PBE", "starting_structure": "a measured one from the Crystallography Open Database", "before_relaxation": {"space_group": "Pm-3m", "cell": {"a": 4.146}, "sites": [["Th", "1a", 0, 0, 0], ["Rh", "3c", 0, 0.5, 0.5]]}}, "values": {"volume_Å3_per_atom": 17.57, "density_g_per_cm3": 12.78, "formation_energy_eV_per_atom": -0.701, "band_gap_eV": 0.0, "magnetic_order": "none"}, "measured": ["Measured at an unlisted temperature: a = 4.146 Å (Murabayashi and Kleykamp, Journal of the Less-Common Metals 39, 235, 1975; COD 1522560). The relaxed volume is 1.4% smaller."], "notes_on_the_results": {"notes": ["Relaxed ThRh₃: space group Pm-3m, 4 atoms in the primitive cell, 17.57 Å³ per atom, 12.78 g/cm³", "Neighbours: Th has 12 Rh at 2.92 Å [cuboctahedron]. Rh has 4 Th at 2.92 Å and 8 Rh at 2.92 Å [cuboctahedron].", "Formation energy: −0.701 eV per atom, from fcc Th (space group Fm-3m) and fcc Rh (space group Fm-3m).", "Magnetism: no moments. No lower state came from starting with parallel spins.", "Band gap (PBE): none, so it is a metal. The density of states at the Fermi level, averaged over about 0.1 eV, is 0.85 per eV per atom."]}, "run_times": {"this_calculation": ["PBE single point, 4 runs (4 atoms): from 3 s (128 k-points, spin-polarised) to 7 s (500 k-points, spin-polarised, light settings) on 4 vCPUs (AMD EPYC), summing to 19 s.", "PBE relaxation, 2 runs (4 atoms): 5 s (9×9×9 k-mesh, 5 steps) and 18 s (3,456 k-points, 4 steps) on 4 vCPUs (AMD EPYC).", "PBE single point with band energies (4 atoms, 686 k-points, bands at 118 k-points): 5 s on 4 vCPUs (AMD EPYC).", "Together these used 3.1 vCPU-minutes."]}}